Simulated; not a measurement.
{"formula": "HfRuIrAl", "space_group": "F-43m", "property": "second-order optical susceptibility", "method": {"name": "r²SCAN perturbation theory to third order, for the electrons at low frequency with the ions held", "program": "The DFT code, with our own scripts for the figures over directions", "known_error": "The error of these figures isn't known, since our tests against measurement counted no such run."}, "notes": ["The response has local fields but no excitons, and keeps r²SCAN's own gap, which is about 0.2 eV on its k-mesh, though a mesh can miss the band edges.", "A direction in square brackets is a lattice vector's.", "If spin–orbit coupling, which this response leaves out, makes the real gap narrower than r²SCAN's is without it, the electrons' response is probably larger, and if it closes or inverts the gap these values don't hold.", "The remaining notes are on the crystal's structure and ground state.", "The ground state's two gaps alone don't show whether spin–orbit coupling has inverted the bands.", "In an intermetallic compound, boride, carbide or silicide of a transition metal, the gap in r²SCAN can be too wide as well as too narrow."], "caution": "Some of these results are doubtful; see the notes after them.", "values": {"powder_d_pm_per_V": null, "largest_d_with_pump_and_harmonic_polarised_alike_pm_per_V": null}, "structure": {"cell": {"a": 6.249}, "sites": [["Hf", "4a", 0, 0, 0], ["Ru", "4c", 0.25, 0.25, 0.25], ["Ir", "4d", 0.75, 0.75, 0.75], ["Al", "4b", 0.5, 0.5, 0.5]], "relaxed_in": "r²SCAN", "starting_structure": "a calculated one from the Alexandria database"}, "ground_state": {"method": "r²SCAN", "program": "dft", "energy_above_hull_meV_per_atom": 0, "magnetic_order": "none"}, "notes_on_the_results": {"notes": ["This run failed a check, so its figures are only in these notes, as calculated, and aren't given as values. In r²SCAN the gap is only 0.16 eV, under our limit of 0.3 eV, below which a response of third order may be far off. In r²SCAN the least direct gap is only 0.23 eV, under our limit of 0.7 eV, below which a response of third order depends strongly on the gap, and may not be converged.", "d = χ⁽²⁾/2 in pm/V, with x, y and z along a, b and c: d₁₄ = −107, and symmetry gives the rest.", "Kurtz and Perry's root mean square over orientations, as for a powder, is 90.7 pm/V. With the pump and its harmonic polarised alike, d reaches 124 pm/V, along [111].", "The electrons' refractive index at low frequency is 6.293. Miller's ratio, the powder's d over the cube of the mean susceptibility of 38.6, is 0.002 pm/V. The run bounds its own numerical error at 0.09 pm/V in an entry of d."]}, "run_times": {"this_property": ["r²SCAN DFPT Raman tensors and χ⁽²⁾ with their ground state (4 atoms, 5×5×5 k-mesh, 16×16×16 k-mesh for the density and further k-points of its own for the field's response): 9.3 min on 16 vCPUs (AMD EPYC)."]}}